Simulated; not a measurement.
{"formula": "Rb2CdZnP2", "space_group": "P-6m2", "property": "relaxed structure and formation energy", "method": {"name": "r²SCAN+rVV10", "program": "dft"}, "notes": ["A learned potential took the relaxation's first steps, and DFT finished it. No distortion of lower symmetry was looked for, except any that an order of spins or orbitals brings, so the crystal may be unstable against one.", "The hull is built from a list of measured and predicted phases of these elements, in the same method. Most of those were relaxed by a learned potential and then loosely by DFT, which in a few left the potential's cell as it was.", "A label such as P1 counts that element's sites, in the structure's order.", "Our list of phases has no other structure of this formula, so none was compared."], "caution": "Some of these results are doubtful; see the notes after them.", "structure": {"cell": {"a": 4.254, "c": 10.621}, "sites": [["Rb", "2g", 0, 0, 0.2523], ["Cd", "1c", "1/3", "2/3", 0], ["Zn", "1f", "2/3", "1/3", 0.5], ["P", "1d", "1/3", "2/3", 0.5], ["P", "1e", "2/3", "1/3", 0]], "relaxed_in": "r²SCAN+rVV10", "before_relaxation": {"source": "a calculated one from the Open Quantum Materials Database", "space_group": "P-6m2", "cell": {"a": 4.296, "c": 10.801}, "sites": [["Rb", "2g", 0, 0, 0.2517], ["Cd", "1c", "1/3", "2/3", 0], ["Zn", "1f", "2/3", "1/3", 0.5], ["P", "1d", "1/3", "2/3", 0.5], ["P", "1e", "2/3", "1/3", 0]]}}, "values": {"formation_energy_eV_per_atom": -0.467, "energy_above_hull_meV_per_atom": 41, "cohesive_energy_eV_per_atom": 2.43, "band_gap_eV": 0.5, "gap_is_direct": true, "least_direct_gap_eV": 0.5, "density_g_per_cm3": 4.1, "volume_Å3_per_atom": 27.74, "magnetic_order": "none", "dimensions_of_bonding": 3, "is_polar": false, "nearest_neighbours_Å": {"Cd–P": 2.46, "Zn–P": 2.46, "Rb–Zn": 3.6}, "neighbours": {"Rb": "3 Zn at 3.60 Å, 6 P (3 at 3.60 and 3 at 3.63 Å), 3 Cd at 3.63 Å and 6 Rb at 4.25 Å", "Cd": "3 P at 2.46 Å and 6 Rb at 3.63 Å [CdP₃ trigonal plane]", "Zn": "3 P at 2.46 Å and 6 Rb at 3.60 Å [ZnP₃ trigonal plane]", "P1": "3 Zn at 2.46 Å and 6 Rb at 3.60 Å [PZn₃Rb₆ tricapped trigonal prism]", "P2": "3 Cd at 2.46 Å and 6 Rb at 3.63 Å [PCd₃Rb₆ tricapped trigonal prism]"}, "lowest_mixture_of_other_formulas": [{"formula": "RbCdP", "space_group": "P4/nmm", "share_of_atoms": 0.5, "formation_energy_eV_per_atom": -0.465, "structure_is_from": "Alexandria"}, {"formula": "RbZnP", "space_group": "P6_3/mmc", "share_of_atoms": 0.5, "formation_energy_eV_per_atom": -0.55, "structure_is_by_analogy": true}], "energy_above_that_mixture_meV_per_atom": 41}, "notes_on_the_results": {"notes": ["With a gap as narrow as this crystal's, r²SCAN+rVV10 can put the wrong valley lowest, as it does in Ge.", "Through its 3 P, Cd shares corners with 6 Cd (Cd–P–Cd 120°). Through its 3 P, Zn shares corners with 6 Zn (Zn–P–Zn 120°). That count leaves out Rb.", "The formation energy is relative to bcc Rb, hcp Cd, hcp Zn and black P (measured enthalpies usually start from red P or else from white P, which lies higher).", "No moments survive from a start with parallel spins.", "The band gap is direct, at Γ.", "In r²SCAN+rVV10, a gap as narrow as this crystal's is often half the real one, or less."], "on_the_method": {"known_error": "On compounds with a large volume per atom in our tests, it missed measured formation enthalpies by 0.06 eV per atom and volumes by 1.7% on average. Its competing phases and elements may have used any of our builds. Put on one zero, their energies agreed within 0.13 meV per atom in nine of ten, but about one magnetic run in fifty ended in another state."}}, "run_times": {"relaxation_and_ground_state": ["The learned potential PET-MAD, first guess at the structure, which DFT may not use (6 atoms): 9 s on 4 vCPUs (AMD EPYC).", "r²SCAN+rVV10 single point, 3 runs (6 atoms): from 18 s (324 k-points) to 24 s (400 k-points) on 4 vCPUs (Intel Xeon), summing to 63 s.", "r²SCAN+rVV10 relaxation (6 atoms, 147 k-points, 5 steps): 20 s on 4 vCPUs (Intel Xeon).", "r²SCAN+rVV10 single point with band energies, 2 runs (6 atoms, 192 k-points): 12 s (bands at 3 k-points) and 25 s (bands at 87 k-points) on 4 vCPUs (Intel Xeon).", "Together these used 8.6 vCPU-minutes."]}}